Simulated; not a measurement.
{"title": "Pb in place of Si, by its depth in Si(001)-2×1, with its top two layers of Ge", "sort": "surface segregation", "process": "epitaxy on Si from the vapour, or its doping, pretreatment or contamination", "equation": "Pb (deep) + Si (shallow) → Pb (shallow) + Si (deep)", "surface": "Si(001)-2×1, with its top two layers of Ge: rows of dimers, eight to a cell. It is clean.", "series": [{"series": "surface segregation, as the dopant changes (crystal: Si; face: (001)-2×1; cover: none; top layers: with its top two layers of Ge; where the dopant replaces only Si, whose outermost layer is the buried third one)", "what_changes": "the dopant", "here": "Pb"}, {"series": "surface segregation, as the top layers change (dopant: Pb; crystal: Si; face: (001)-2×1; cover: none)", "what_changes": "the top layers", "here": "with its top two layers of Ge, where the dopant replaces only Si, whose outermost layer is the buried third one"}], "method": {"slab": "The slab has 14 atomic layers, and was built at the bulk's r²SCAN+rVV10 lattice constants. Its lowest two layers are held, as is the underside's ending of H. The top's reconstruction and cover were chosen, and weren't tested against others. The dopant was relaxed from the lattice's sites. No other form, such as an interstitial, was searched for. For this record DFT relaxed all but the 64 held atoms of the slab's 256 (PbGe₃₂Si₁₉₁H₃₂), in a periodic cell of 15.37 by 15.37 Å at 90° (2.36 nm²) that is 32.5 Å high.", "dft": "Plane-wave PAW DFT in our DFT code, with a cutoff of 510 eV (around which the plane waves fade out), the single k-point (0.25, 0.25), Gaussian smearing of 0.02 eV and a dipole correction. Structures were converged on r²SCAN+rVV10's own forces, to 0.03 eV/Å unless a doubt says otherwise, by our optimiser, in which a learned potential only chooses the next point. Each energy is then a single point with a search for lower electronic states, magnetic ones included. The values in HSE06-D3(BJ), rev-vdW-DF2 and RPBE are such single points on r²SCAN+rVV10's structures, and not those methods' own minima or saddles. RPBE has no dispersion term, so can put a state that dispersion binds, as it does a large adsorbed molecule, far too high.", "search": "Each slab was relaxed by DFT from the built lattice, with no search for rebuilt forms, so a lower form may exist."}, "known_errors": ["This sort of step missed our check against measurements. Against 6 measured segregation enthalpies on Si(001) and Ge(001), r²SCAN+rVV10 was off by 0.29 eV on average (53% of their mean size), and too low in 4. On the same structures the error was 0.30 eV (53%) in HSE06-D3(BJ), 0.26 eV (47%) in rev-vdW-DF2, 0.28 eV (51%) in RPBE. Of 9 differences over 0.3 eV between those cases, r²SCAN+rVV10 had the right sign in 8, and was off by 0.39 eV (72%) on average. The references are all one laboratory's, from growth that may not have reached equilibrium, and no compound was checked.", "On our structures, mostly of non-metals, VASP's single points repeated 133 of r²SCAN+rVV10's barriers to 0.008 eV on average (1% of their mean size), and 159 reaction energies to 0.012 eV (1%). A finer k-mesh moved such values by under 0.01 eV on average (under 1%), and by 0.17 eV at most.", "Segregation energies can depend more on the k-mesh than that average, where the dopant gives a carrier. A dopant can also give its carrier to the surface's own states, and its energy then needn't have levelled off by the deep reference's layer.", "Energies are electronic ones, extrapolated to no smearing, with no zero-point, thermal or entropy terms and no spin–orbit coupling. They hold for this slab and coverage, and the slab's size wasn't varied for this case."], "doubts": ["Some of these results are doubtful; see the notes after them."], "values": [{"quantity": "segregation energy to the third atomic layer (between the dimer rows)", "definition": "The neutral slab's energy with the Pb atom there, less that with it in the ninth atomic layer, so it's negative where the shallower site is favoured. There is one Pb atom to 236 Å² of the face, so neither state is the dilute bulk's.", "eV": {"r²SCAN+rVV10": -0.4, "HSE06-D3(BJ)": -0.33, "rev-vdW-DF2": -0.44, "RPBE": -0.45}, "agreement": "The slab's 3 methods with dispersion agree on the sign, and span 0.11 eV, or 27% of r²SCAN+rVV10's value. RPBE, without dispersion, has the same sign as r²SCAN+rVV10."}, {"quantity": "segregation energy to the third atomic layer (under a dimer row)", "definition": "As for the value before, at this site.", "eV": {"r²SCAN+rVV10": -0.48, "HSE06-D3(BJ)": -0.31, "rev-vdW-DF2": -0.56, "RPBE": -0.53}, "agreement": "The slab's 3 methods with dispersion agree on the sign, and span 0.25 eV, or 52% of r²SCAN+rVV10's value. RPBE, without dispersion, has the same sign as r²SCAN+rVV10."}, {"quantity": "segregation energy to the fourth atomic layer (between the dimer rows)", "definition": "As for the value before, at this site.", "eV": {"r²SCAN+rVV10": -0.23, "HSE06-D3(BJ)": -0.2, "rev-vdW-DF2": -0.21, "RPBE": -0.22}, "agreement": "The slab's 3 methods with dispersion agree on the sign, and span 0.03 eV, or 13% of r²SCAN+rVV10's value. RPBE, without dispersion, has the same sign as r²SCAN+rVV10."}, {"quantity": "segregation energy to the fourth atomic layer (under a dimer row)", "definition": "As for the value before, at this site.", "eV": {"r²SCAN+rVV10": -0.02, "HSE06-D3(BJ)": 0.04, "rev-vdW-DF2": -0.08, "RPBE": -0.09}, "agreement": "The slab's 3 methods with dispersion disagree on the sign, and span 0.12 eV."}, {"quantity": "segregation energy to the sixth atomic layer", "definition": "As for the value before, at this site.", "eV": {"r²SCAN+rVV10": -0.04, "HSE06-D3(BJ)": -0.03, "rev-vdW-DF2": -0.05, "RPBE": -0.05}, "agreement": "The slab's 3 methods with dispersion agree on the sign, and span 0.02 eV. RPBE, without dispersion, has the same sign as r²SCAN+rVV10."}], "states": {"about": "All of these are r²SCAN+rVV10's, unless a key names another method. An atom's number is its place in the cell, and a bonded neighbour is any atom within about 1.3 times the sum of the covalent radii, which at a saddle can be a mere contact. Bader's charges are left out where their basins were doubtful, and on a slab with covalent bonds between like atoms, where their signs can mislead. Löwdin's are on another scale, and are too positive by the electrons that their orbitals miss, as their mean shows. A slab's gap and edges are those of the whole thin slab at its k-points, surface states and underside included, so they aren't the material's own. Those points omit Γ, so they can overstate even the slab's gap, and serve only to compare states. The dipole is the whole cell's, and is positive where its positive end is on top.", "each": [{"state": "Pb in the third atomic layer (between the dimer rows)", "formula": "PbGe₃₂Si₁₉₁H₃₂", "forms_relaxed_by_dft": 2, "bonded_neighbours_Å": {"Pb38": "Si58 2.61, Si54 2.61, Ge23 2.64, Ge22 2.64"}, "loewdin_charges_e": {"Pb38": 0.15, "mean of all atoms": 0.04}, "gap_eV": {"r²SCAN+rVV10": 0.73, "HSE06-D3(BJ)": 1.1}, "band_edges_from_the_vacuum_eV": {"r²SCAN+rVV10": {"highest_filled": -5.0, "lowest_empty": -4.27}, "HSE06-D3(BJ)": {"highest_filled": -5.11, "lowest_empty": -4.01}}, "dipole_e_Å": 0.0, "positions_Å": "Ge22 3.59 5.94 23.63; Ge23 7.94 5.59 23.63; Pb38 5.77 5.77 22.15; Si54 5.74 3.70 20.56; Si58 5.79 7.84 20.56"}, {"state": "Pb in the third atomic layer (under a dimer row)", "formula": "PbGe₃₂Si₁₉₁H₃₂", "forms_relaxed_by_dft": 2, "bonded_neighbours_Å": {"Pb39": "Si55 2.62, Si59 2.62, Ge24 2.78, Ge23 2.78, Ge8 3.10, Ge11 3.11"}, "loewdin_charges_e": {"Pb39": 0.17, "mean of all atoms": 0.04}, "gap_eV": {"r²SCAN+rVV10": 0.81, "HSE06-D3(BJ)": 1.19}, "band_edges_from_the_vacuum_eV": {"r²SCAN+rVV10": {"highest_filled": -5.09, "lowest_empty": -4.28}, "HSE06-D3(BJ)": {"highest_filled": -5.2, "lowest_empty": -4.02}}, "dipole_e_Å": -0.08, "positions_Å": "Ge8 10.63 3.93 24.27; Ge11 8.59 7.60 24.27; Ge23 7.47 5.57 23.75; Ge24 11.74 5.97 23.75; Pb39 9.61 5.76 21.99; Si55 9.57 3.69 20.40; Si59 9.65 7.84 20.40"}, {"state": "Pb in the fourth atomic layer (between the dimer rows)", "formula": "PbGe₃₂Si₁₉₁H₃₂", "forms_relaxed_by_dft": 2, "bonded_neighbours_Å": {"Pb58": "Si75 2.59, Si42 2.60, Si38 2.60, Si74 2.61"}, "loewdin_charges_e": {"Pb58": 0.09, "mean of all atoms": 0.04}, "gap_eV": {"r²SCAN+rVV10": 0.67, "HSE06-D3(BJ)": 1.05}, "band_edges_from_the_vacuum_eV": {"r²SCAN+rVV10": {"highest_filled": -4.97, "lowest_empty": -4.29}, "HSE06-D3(BJ)": {"highest_filled": -5.08, "lowest_empty": -4.03}}, "dipole_e_Å": 0.0, "positions_Å": "Si38 5.77 5.57 22.22; Si42 5.77 9.80 22.22; Pb58 5.81 7.69 20.71; Si74 3.75 7.69 19.11; Si75 7.83 7.69 19.08"}, {"state": "Pb in the fourth atomic layer (under a dimer row)", "formula": "PbGe₃₂Si₁₉₁H₃₂", "forms_relaxed_by_dft": 2, "bonded_neighbours_Å": {"Pb59": "Si76 2.57, Si75 2.60, Si43 2.61, Si39 2.62"}, "loewdin_charges_e": {"Pb59": 0.1, "mean of all atoms": 0.04}, "gap_eV": {"r²SCAN+rVV10": 0.75, "HSE06-D3(BJ)": 1.13}, "band_edges_from_the_vacuum_eV": {"r²SCAN+rVV10": {"highest_filled": -5.05, "lowest_empty": -4.3}, "HSE06-D3(BJ)": {"highest_filled": -5.17, "lowest_empty": -4.04}}, "dipole_e_Å": -0.04, "positions_Å": "Si39 9.61 5.53 22.07; Si43 9.61 9.84 22.06; Pb59 9.69 7.69 20.59; Si75 7.53 7.69 19.14; Si76 11.78 7.69 19.10"}, {"state": "Pb in the sixth atomic layer", "formula": "PbGe₃₂Si₁₉₁H₃₂", "forms_relaxed_by_dft": 2, "bonded_neighbours_Å": {"Pb87": "Si102 2.57, Si75 2.58, Si71 2.58, Si103 2.58"}, "loewdin_charges_e": {"Pb87": 0.08, "mean of all atoms": 0.04}, "gap_eV": {"r²SCAN+rVV10": 0.73, "HSE06-D3(BJ)": 1.11}, "band_edges_from_the_vacuum_eV": {"r²SCAN+rVV10": {"highest_filled": -5.02, "lowest_empty": -4.29}, "HSE06-D3(BJ)": {"highest_filled": -5.14, "lowest_empty": -4.04}}, "dipole_e_Å": -0.02, "positions_Å": "Si71 7.63 3.66 19.36; Si75 7.67 7.87 19.36; Pb87 7.66 5.77 17.87; Si102 5.59 5.77 16.34; Si103 9.78 5.77 16.39"}, {"state": "Pb in the ninth atomic layer", "formula": "PbGe₃₂Si₁₉₁H₃₂", "forms_relaxed_by_dft": 2, "bonded_neighbours_Å": {"Pb139": "Si122 2.57, Si151 2.57, Si155 2.57, Si123 2.57"}, "loewdin_charges_e": {"Pb139": 0.08, "mean of all atoms": 0.04}, "gap_eV": {"r²SCAN+rVV10": 0.74, "HSE06-D3(BJ)": 1.12}, "band_edges_from_the_vacuum_eV": {"r²SCAN+rVV10": {"highest_filled": -5.04, "lowest_empty": -4.3}, "HSE06-D3(BJ)": {"highest_filled": -5.16, "lowest_empty": -4.04}}, "dipole_e_Å": -0.01, "positions_Å": "Si122 5.59 7.69 15.25; Si123 9.80 7.69 15.29; Pb139 7.70 7.69 13.79; Si151 7.69 5.60 12.30; Si155 7.69 9.78 12.30"}]}, "notes_on_the_results": {"doubts": ["The slab is bonded otherwise in the state “Pb in the third atomic layer (under a dimer row)” than in “Pb in the ninth atomic layer” (Ge8–Pb39 and Ge11–Pb39 formed), so the energy between them includes that rebuilding."]}, "run_times": ["r²SCAN+rVV10 relaxation in our DFT code, with the learned potential PET-MAD choosing the steps, 12 runs (256 atoms): 182 to 730 s each on 16 vCPUs (AMD EPYC, Intel Xeon).", "r²SCAN+rVV10 single point in our DFT code, with a search for lower electronic states, 12 runs (256 atoms): 259 to 642 s each on 16 vCPUs (AMD EPYC, Intel Xeon).", "rev-vdW-DF2 single point in our DFT code, with a search for lower electronic states, 6 runs (256 atoms): 179 to 394 s each on 16 vCPUs (AMD EPYC, AMD EPYC 9755).", "RPBE single point in our DFT code, with a search for lower electronic states, 6 runs (256 atoms): 200 to 378 s each on 16 vCPUs (AMD EPYC, Intel Xeon).", "a run of our DFT code that needed more memory, 6 runs (256 atoms): 388 to 786 s each on 16 vCPUs (AMD EPYC, Intel Xeon).", "HSE06-D3(BJ) single point in our DFT code, with a search for lower electronic states, 6 runs (256 atoms): 948 to 2,115 s each on 32 vCPUs (AMD EPYC, AMD EPYC 9755, Intel Xeon)."]}